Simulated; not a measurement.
{"formula": "TiPtAl", "space_group": "P6_3/mmc", "property": "Bader charges", "method": {"name": "r²SCAN, with Bader's analysis of the density", "program": "our DFT code", "known_error": "In our tests on over 100 crystals, our DFT code's and VASP's mean charges of an element differed by 0.01 e in the median, and by about 0.3 e at most, in perchlorates, where our DFT code's match a calculation with all the electrons."}, "notes": ["A Bader charge is not an oxidation state: in a salt it's usually smaller, and in an alloy it also counts how the atoms share the space.", "Our own script averages the atoms' charges, and gives any maximum of the density on a bond between two like atoms of a non-metal or metalloid to those atoms.", "Electrons between the atoms, as in an electride, count as an atom's unless the density has a maximum there.", "The values leave out spin–orbit coupling.", "The remaining notes are on the crystal's structure and ground state.", "A real form can lie above another if it is made at high pressure or temperature. DFT can also misrank two forms, as r²SCAN puts rutile above anatase, and hcp Co above bcc.", "r²SCAN can give a metal moments that are too large, or that the real one lacks, and can choose the wrong order."], "caution": "The crystal's structure or ground state is in some doubt; see the notes after the results.", "structure": {"cell": {"a": 4.395, "c": 5.496}, "sites": [["Ti", "2a", 0, 0, 0], ["Pt", "2c", "1/3", "2/3", 0.25], ["Al", "2d", "1/3", "2/3", 0.75]], "relaxed_in": "r²SCAN", "starting_structure": "a calculated one from the Materials Project"}, "values": {"mean_charges_e": {"Ti": 1.34, "Pt": -3.09, "Al": 1.75}, "mean_basin_volumes_Å3": {"Ti": 10.4, "Pt": 28.7, "Al": 6.8}}, "ground_state": {"method": "r²SCAN", "program": "our DFT code", "energy_above_hull_meV_per_atom": 9, "magnetic_order": "antiferromagnetic"}, "notes_on_the_results": {"notes": ["The remaining notes are on the crystal's structure and ground state.", "The crystal lies 9 meV per atom above another structure of this formula, one built by analogy with a form of HfPtAl, in space group P-62c.", "In its magnetic order, a distortion shifts atoms by up to 0.02 Å, which is averaged out in the structure that is given."]}, "run_times": {"this_property": ["Our DFT code, r²SCAN single point with Bader charges (12 atoms, 864 k-points, spin-polarised): 58 s on 16 vCPUs (AMD EPYC)."]}}